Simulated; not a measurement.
{"material": "amorphous Zr₀.₈Sr₀.₂O₁.₁N₀.₄₇ on GaN", "family": "amorphous insulators on GaN and silicon carbide", "design": {"channel": "GaN", "host": "Zr", "guest": "Sr", "share": 0.2, "nitrogen": 0.3}, "what": "one periodic stack of amorphous Zr₀.₈Sr₀.₂O₁.₁N₀.₄₇ and GaN(0001), with two interfaces", "formula": "Ga120Sr8Zr34H18N142O52", "method": "Quenched from the melt with the learned potential PET-MAD, and partly relaxed in r²SCAN with the channel's inner planes held. The barriers use this stack's line-up, HSE06 edges for the channel, and dielectric-dependent PBE0 edges for the vibrating glass. The channel is two mirrored halves, whose backs are capped with hydrogen and face each other across a gap.", "check_against_measurements": {"summary": "Barriers for holes were compared with 18 photoemission values from three groups, mostly of simple oxides on GaN. A change of insulator within one group's values was 0.63 eV off, against 1.03 eV for predicting no change, but among the metal oxides alone it was hardly better than predicting no change. Barriers for electrons failed the same check (1.6 eV off, no better than no change), and oxynitrides, the interface's own dipole and the other properties are unchecked.", "properties": {"barrier for holes": {"bar": "missed, with an error in a change of 0.63 eV, where 0.5 was allowed and predicting no change gives 1.03", "least_change_taken_as_resolved": "0.65 eV"}}, "failed": {"barrier for electrons": "an error in a change of 1.63 eV, against a bar of 0.50 and 1.60 for predicting no change"}}, "known_limit": "Against 12 measured cases on GaN and SiC, ten of this method's conduction edges were within about 0.8 eV, as often high as low. MgO's was about 3 eV too low, and that of an oxide of Al and Ti 1.5 eV too high. So a change in the barrier for electrons between insulators was no better than predicting none.", "caveats": ["By our own rule, a cell is partly crystallised if its cations' strongest Bragg peak is over half a perfect crystal's. Glassy ones have 0.15 to 0.4 of it, and some lie between.", "The hybrid's gaps of these glasses can miss those of real films by about 2 eV either way. Silica's is 9.9 eV against a measured 8.9 (Afanas'ev and Stesmans, 2000), and MgO's barriers on GaN are 2.3 eV for holes and 0.1 for electrons, against a measured 1.2 and 2.8 (Supardan and colleagues, 2019)."], "against_photoemission": "This very pair wasn't compared. In the check's ZrO₂ on GaN, the insulator's conduction edge over the channel's valence edge is 0.32 eV below one group's measured value, and the barrier for holes is 0.75 eV above one group's measured value. Nitrogen moves the valence edge, and this design may miss by another amount.", "quench_ps": 13.8, "partly_crystallised": false, "strongest_bragg_peak_of_the_cations": 0.305, "barriers_ev": {"electrons": 1.106, "holes": -0.255}, "r2scan_gap_at_one_k_point_ev": 1.875, "largest_force_left_ev_angstrom": 0.051, "structure_from_learned_potential": {"lattice_angstrom": [[9.567, 5.524, 0.0], [-9.567, 5.524, 0.0], [0.0, 0.0, 46.369]], "sites_fractional": [["Ga", 0.9994, 0.5043, 0.6034], ["Ga", 0.1701, 0.8389, 0.6039], ["Ga", 0.0059, 0.0086, 0.6037], ["Ga", 0.1683, 0.3382, 0.6063], ["Ga", 0.3362, 0.6718, 0.6036], ["Ga", 0.3324, 0.1701, 0.6053], ["Ga", 0.5024, 0.5077, 0.6064], ["Ga", 0.6637, 0.8317, 0.604], ["Ga", 0.5012, 0.005, 0.6062], ["Ga", 0.6675, 0.3384, 0.6046], ["Ga", 0.8321, 0.6721, 0.6061], ["Ga", 0.8342, 0.175, 0.6026], ["N", 0.1681, 0.671, 0.5911], ["N", 0.3358, 0.0058, 0.5912], ["N", 0.1712, 0.1746, 0.5906], ["N", 0.3371, 0.5052, 0.5914], ["N", 0.5011, 0.8394, 0.5908], ["N", 0.4999, 0.3382, 0.5925], ["N", 0.6671, 0.6686, 0.5907], ["N", 0.8326, 0.0034, 0.5915], ["N", 0.6648, 0.1714, 0.5909], ["N", 0.8326, 0.505, 0.5913], ["N", 0.0011, 0.8364, 0.5912], ["N", 0.0017, 0.3389, 0.5905], ["Ga", 0.167, 0.6673, 0.5487], ["Ga", 0.3341, 0.0011, 0.5491], ["Ga", 0.1677, 0.1681, 0.5489], ["Ga", 0.3341, 0.5002, 0.5493], ["Ga", 0.5003, 0.8344, 0.5489], ["Ga", 0.4997, 0.3341, 0.5496], ["Ga", 0.6666, 0.6663, 0.5489], ["Ga", 0.8331, 0.0, 0.549], ["Ga", 0.6658, 0.1669, 0.5489], ["Ga", 0.833, 0.5008, 0.549], ["Ga", 0.9997, 0.8332, 0.5491], ["Ga", 0.0009, 0.3341, 0.5487], ["N", 0.0, 0.5, 0.5353], ["N", 0.1667, 0.8333, 0.5353], ["N", 0.0, 0.0, 0.5353], ["N", 0.1667, 0.3333, 0.5353], ["N", 0.3333, 0.6667, 0.5353], ["N", 0.3333, 0.1667, 0.5353], ["N", 0.5, 0.5, 0.5353], ["N", 0.6667, 0.8333, 0.5353], ["N", 0.5, 0.0, 0.5353], ["N", 0.6667, 0.3333, 0.5353], ["N", 0.8333, 0.6667, 0.5353], ["N", 0.8333, 0.1667, 0.5353], ["Ga", 0.0, 0.5, 0.4931], ["Ga", 0.1667, 0.8333, 0.4931], ["Ga", 0.0, 0.0, 0.4931], ["Ga", 0.1667, 0.3333, 0.4931], ["Ga", 0.3333, 0.6667, 0.4931], ["Ga", 0.3333, 0.1667, 0.4931], ["Ga", 0.5, 0.5, 0.4931], ["Ga", 0.6667, 0.8333, 0.4931], ["Ga", 0.5, 0.0, 0.4931], ["Ga", 0.6667, 0.3333, 0.4931], ["Ga", 0.8333, 0.6667, 0.4931], ["Ga", 0.8333, 0.1667, 0.4931], ["N", 0.1667, 0.6667, 0.4793], ["N", 0.3333, 1.0, 0.4793], ["N", 0.1667, 0.1667, 0.4793], ["N", 0.3333, 0.5, 0.4793], ["N", 0.5, 0.8333, 0.4793], ["N", 0.5, 0.3333, 0.4793], ["N", 0.6667, 0.6667, 0.4793], ["N", 0.8333, 1.0, 0.4793], ["N", 0.6667, 0.1667, 0.4793], ["N", 0.8333, 0.5, 0.4793], ["N", 0.0, 0.8333, 0.4793], ["N", 1.0, 0.3333, 0.4793], ["Ga", 0.1667, 0.6667, 0.4371], ["Ga", 0.3333, 1.0, 0.4371], ["Ga", 0.1667, 0.1667, 0.4371], ["Ga", 0.3333, 0.5, 0.4371], ["Ga", 0.5, 0.8333, 0.4371], ["Ga", 0.5, 0.3333, 0.4371], ["Ga", 0.6667, 0.6667, 0.4371], ["Ga", 0.8333, 1.0, 0.4371], ["Ga", 0.6667, 0.1667, 0.4371], ["Ga", 0.8333, 0.5, 0.4371], ["Ga", 0.0, 0.8333, 0.4371], ["Ga", 1.0, 0.3333, 0.4371], ["N", 0.0, 0.5, 0.4233], ["N", 0.1667, 0.8333, 0.4233], ["N", 0.0, 0.0, 0.4233], ["N", 0.1667, 0.3333, 0.4233], ["N", 0.3333, 0.6667, 0.4233], ["N", 0.3333, 0.1667, 0.4233], ["N", 0.5, 0.5, 0.4233], ["N", 0.6667, 0.8333, 0.4233], ["N", 0.5, 0.0, 0.4233], ["N", 0.6667, 0.3333, 0.4233], ["N", 0.8333, 0.6667, 0.4233], ["N", 0.8333, 0.1667, 0.4233], ["Ga", 0.0, 0.5, 0.3811], ["Ga", 0.1667, 0.8333, 0.3811], ["Ga", 0.0, 0.0, 0.3811], ["Ga", 0.1667, 0.3333, 0.3811], ["Ga", 0.3333, 0.6667, 0.3811], ["Ga", 0.3333, 0.1667, 0.3811], ["Ga", 0.5, 0.5, 0.3811], ["Ga", 0.6667, 0.8333, 0.3811], ["Ga", 0.5, 0.0, 0.3811], ["Ga", 0.6667, 0.3333, 0.3811], ["Ga", 0.8333, 0.6667, 0.3811], ["Ga", 0.8333, 0.1667, 0.3811], ["N", 0.1667, 0.6667, 0.3672], ["N", 0.3333, 1.0, 0.3672], ["N", 0.1667, 0.1667, 0.3672], ["N", 0.3333, 0.5, 0.3672], ["N", 0.5, 0.8333, 0.3672], ["N", 0.5, 0.3333, 0.3672], ["N", 0.6667, 0.6667, 0.3672], ["N", 0.8333, 1.0, 0.3672], ["N", 0.6667, 0.1667, 0.3672], ["N", 0.8333, 0.5, 0.3672], ["N", 0.0, 0.8333, 0.3672], ["N", 1.0, 0.3333, 0.3672], ["H", 0.3333, 1.0, 0.3453], ["H", 0.1667, 0.1667, 0.3453], ["H", 0.3333, 0.5, 0.3453], ["H", 0.5, 0.8333, 0.3453], ["H", 0.6667, 0.6667, 0.3453], ["H", 0.6667, 0.1667, 0.3453], ["H", 0.8333, 0.5, 0.3453], ["H", 0.0, 0.8333, 0.3453], ["H", 1.0, 0.3333, 0.3453], ["Ga", 0.0055, 0.501, 0.0001], ["Ga", 0.162, 0.8261, 1.0], ["Ga", 0.0004, 0.9935, 0.0012], ["Ga", 0.1655, 0.3314, 0.0093], ["Ga", 0.3357, 0.6715, 0.9989], ["Ga", 0.3342, 0.1646, 0.0016], ["Ga", 0.4979, 0.4951, 0.9987], ["Ga", 0.664, 0.8298, 0.0007], ["Ga", 0.4995, 0.0015, 0.0007], ["Ga", 0.6732, 0.3318, 0.9975], ["Ga", 0.8281, 0.6624, 0.9999], ["Ga", 0.8325, 0.1623, 0.001], ["N", 0.1692, 0.6639, 0.0142], ["N", 0.3285, 0.9954, 0.0137], ["N", 0.1655, 0.1633, 0.0146], ["N", 0.3331, 0.5007, 0.0132], ["N", 0.5008, 0.8339, 0.0141], ["N", 0.5044, 0.3313, 0.0132], ["N", 0.6616, 0.6626, 0.0138], ["N", 0.8337, 0.9962, 0.0135], ["N", 0.6688, 0.1664, 0.0139], ["N", 0.8366, 0.4991, 0.0129], ["N", 0.9961, 0.8278, 0.0145], ["N", 0.9975, 0.33, 0.015], ["Ga", 0.1673, 0.6664, 0.0561], ["Ga", 0.3326, 0.9986, 0.0561], ["Ga", 0.1666, 0.1641, 0.0575], ["Ga", 0.3363, 0.5031, 0.0567], ["Ga", 0.5003, 0.8336, 0.0561], ["Ga", 0.5018, 0.3337, 0.0556], ["Ga", 0.6665, 0.6663, 0.0559], ["Ga", 0.8331, 0.9993, 0.0561], ["Ga", 0.6665, 0.1672, 0.056], ["Ga", 0.8333, 0.4998, 0.0555], ["Ga", 0.9994, 0.8318, 0.0563], ["Ga", 0.9975, 0.3332, 0.0575], ["N", 0.0, 0.5, 0.0698], ["N", 0.1667, 0.8333, 0.0698], ["N", 0.0, 0.0, 0.0698], ["N", 0.1667, 0.3333, 0.0698], ["N", 0.3333, 0.6667, 0.0698], ["N", 0.3333, 0.1667, 0.0698], ["N", 0.5, 0.5, 0.0698], ["N", 0.6667, 0.8333, 0.0698], ["N", 0.5, 0.0, 0.0698], ["N", 0.6667, 0.3333, 0.0698], ["N", 0.8333, 0.6667, 0.0698], ["N", 0.8333, 0.1667, 0.0698], ["Ga", 0.0, 0.5, 0.112], ["Ga", 0.1667, 0.8333, 0.112], ["Ga", 0.0, 0.0, 0.112], ["Ga", 0.1667, 0.3333, 0.112], ["Ga", 0.3333, 0.6667, 0.112], ["Ga", 0.3333, 0.1667, 0.112], ["Ga", 0.5, 0.5, 0.112], ["Ga", 0.6667, 0.8333, 0.112], ["Ga", 0.5, 0.0, 0.112], ["Ga", 0.6667, 0.3333, 0.112], ["Ga", 0.8333, 0.6667, 0.112], ["Ga", 0.8333, 0.1667, 0.112], ["N", 0.1667, 0.6667, 0.1258], ["N", 0.3333, 1.0, 0.1258], ["N", 0.1667, 0.1667, 0.1258], ["N", 0.3333, 0.5, 0.1258], ["N", 0.5, 0.8333, 0.1258], ["N", 0.5, 0.3333, 0.1258], ["N", 0.6667, 0.6667, 0.1258], ["N", 0.8333, 1.0, 0.1258], ["N", 0.6667, 0.1667, 0.1258], ["N", 0.8333, 0.5, 0.1258], ["N", 0.0, 0.8333, 0.1258], ["N", 1.0, 0.3333, 0.1258], ["Ga", 0.1667, 0.6667, 0.168], ["Ga", 0.3333, 1.0, 0.168], ["Ga", 0.1667, 0.1667, 0.168], ["Ga", 0.3333, 0.5, 0.168], ["Ga", 0.5, 0.8333, 0.168], ["Ga", 0.5, 0.3333, 0.168], ["Ga", 0.6667, 0.6667, 0.168], ["Ga", 0.8333, 1.0, 0.168], ["Ga", 0.6667, 0.1667, 0.168], ["Ga", 0.8333, 0.5, 0.168], ["Ga", 0.0, 0.8333, 0.168], ["Ga", 1.0, 0.3333, 0.168], ["N", 0.0, 0.5, 0.1818], ["N", 0.1667, 0.8333, 0.1818], ["N", 0.0, 0.0, 0.1818], ["N", 0.1667, 0.3333, 0.1818], ["N", 0.3333, 0.6667, 0.1818], ["N", 0.3333, 0.1667, 0.1818], ["N", 0.5, 0.5, 0.1818], ["N", 0.6667, 0.8333, 0.1818], ["N", 0.5, 0.0, 0.1818], ["N", 0.6667, 0.3333, 0.1818], ["N", 0.8333, 0.6667, 0.1818], ["N", 0.8333, 0.1667, 0.1818], ["Ga", 0.0, 0.5, 0.224], ["Ga", 0.1667, 0.8333, 0.224], ["Ga", 0.0, 0.0, 0.224], ["Ga", 0.1667, 0.3333, 0.224], ["Ga", 0.3333, 0.6667, 0.224], ["Ga", 0.3333, 0.1667, 0.224], ["Ga", 0.5, 0.5, 0.224], ["Ga", 0.6667, 0.8333, 0.224], ["Ga", 0.5, 0.0, 0.224], ["Ga", 0.6667, 0.3333, 0.224], ["Ga", 0.8333, 0.6667, 0.224], ["Ga", 0.8333, 0.1667, 0.224], ["N", 0.1667, 0.6667, 0.2379], ["N", 0.3333, 1.0, 0.2379], ["N", 0.1667, 0.1667, 0.2379], ["N", 0.3333, 0.5, 0.2379], ["N", 0.5, 0.8333, 0.2379], ["N", 0.5, 0.3333, 0.2379], ["N", 0.6667, 0.6667, 0.2379], ["N", 0.8333, 1.0, 0.2379], ["N", 0.6667, 0.1667, 0.2379], ["N", 0.8333, 0.5, 0.2379], ["N", 0.0, 0.8333, 0.2379], ["N", 1.0, 0.3333, 0.2379], ["H", 0.3333, 1.0, 0.2598], ["H", 0.1667, 0.1667, 0.2598], ["H", 0.3333, 0.5, 0.2598], ["H", 0.5, 0.8333, 0.2598], ["H", 0.6667, 0.6667, 0.2598], ["H", 0.6667, 0.1667, 0.2598], ["H", 0.8333, 0.5, 0.2598], ["H", 0.0, 0.8333, 0.2598], ["H", 1.0, 0.3333, 0.2598], ["O", 0.2793, 0.1638, 0.7848], ["O", 0.3108, 0.419, 0.8855], ["O", 0.8311, 0.352, 0.6932], ["Zr", 0.6824, 0.1795, 0.6731], ["Sr", 0.6985, 0.841, 0.8087], ["Zr", 0.5165, 0.3281, 0.9394], ["N", 0.4994, 0.2962, 0.8316], ["N", 0.8612, 0.8861, 0.6922], ["Zr", 0.8508, 0.5192, 0.6712], ["O", 0.1819, 0.8638, 0.6444], ["N", 0.587, 0.9168, 0.7561], ["N", 0.2022, 0.5557, 0.8505], ["Zr", 0.9568, 0.8263, 0.7293], ["Sr", 0.8039, 0.7112, 0.8677], ["N", 0.9404, 0.8422, 0.8193], ["N", 0.9282, 0.3467, 0.8378], ["O", 0.5049, 0.177, 0.6929], ["Zr", 0.9123, 0.6639, 0.8035], ["O", 0.7278, 0.7107, 0.7298], ["N", 0.6059, 0.4802, 0.9055], ["O", 0.0834, 0.3873, 0.7689], ["O", 0.4852, 0.4006, 0.7587], ["O", 0.1573, 0.9714, 0.7002], ["N", 0.8444, 0.1507, 0.7442], ["Zr", 0.728, 0.309, 0.8359], ["O", 0.3237, 0.4803, 0.8008], ["O", 0.6987, 0.0034, 0.9126], ["Sr", 0.2333, 0.4801, 0.9309], ["Sr", 0.0127, 0.5157, 0.7378], ["Zr", 0.3599, 0.2156, 0.7408], ["O", 0.5226, 0.514, 0.6472], ["O", 0.3443, 0.1754, 0.6469], ["O", 0.0004, 0.5198, 0.6441], ["Zr", 0.4944, 0.8636, 0.9361], ["N", 0.4876, 0.4832, 0.9582], ["O", 0.8537, 0.1653, 0.9604], ["Zr", 0.6061, 0.9702, 0.8707], ["Zr", 0.1117, 0.4307, 0.812], ["Zr", 0.1681, 0.5147, 0.6638], ["N", 0.6865, 0.0115, 0.6918], ["O", 0.0216, 0.4662, 0.9611], ["O", 0.1167, 0.778, 0.9624], ["Zr", 0.0217, 0.181, 0.7643], ["Zr", 0.7068, 0.5377, 0.7512], ["Sr", 0.1413, 0.2085, 0.6852], ["N", 0.2759, 0.9555, 0.8192], ["N", 0.4514, 0.0911, 0.7554], ["N", 0.9273, 0.6775, 0.7583], ["O", 0.3243, 0.1781, 0.9619], ["O", 0.9428, 0.6106, 0.9039], ["N", 0.17, 0.3614, 0.6456], ["O", 0.3705, 0.2071, 0.9062], ["O", 0.3791, 0.3281, 0.7032], ["Zr", 0.4981, 0.3476, 0.6697], ["Zr", 0.8232, 0.998, 0.6587], ["O", 0.0366, 0.1531, 0.9176], ["O", 0.1611, 0.1021, 0.8566], ["Zr", 0.8478, 0.9955, 0.9357], ["N", 0.6552, 0.8203, 0.6455], ["N", 0.4622, 0.8154, 0.8419], ["O", 0.0432, 0.1788, 0.8083], ["O", 0.9772, 0.3818, 0.901], ["Zr", 0.4925, 0.4569, 0.8079], ["Zr", 0.2537, 0.7548, 0.8271], ["O", 0.6701, 0.4981, 0.6943], ["Zr", 0.4276, 0.1234, 0.8014], ["Zr", 0.0098, 0.5313, 0.8683], ["Zr", 0.4001, 0.8828, 0.742], ["Zr", 0.675, 0.6822, 0.6799], ["O", 0.8276, 0.8183, 0.9154], ["O", 0.0812, 0.6045, 0.8036], ["O", 0.1762, 0.2155, 0.7377], ["O", 0.2697, 0.7033, 0.756], ["Zr", 0.7456, 0.9447, 0.7292], ["Zr", 0.1183, 0.0332, 0.8181], ["Zr", 0.4583, 0.3758, 0.874], ["O", 0.8367, 0.5279, 0.8434], ["O", 0.3536, 0.6892, 0.9592], ["O", 0.0102, 0.9876, 0.9609], ["Zr", 0.6799, 0.1704, 0.7588], ["N", 0.5344, 0.5635, 0.8475], ["N", 0.8333, 0.6773, 0.6474], ["O", 0.768, 0.9615, 0.855], ["O", 0.5146, 0.6982, 0.698], ["O", 0.1276, 0.7447, 0.8588], ["O", 0.3635, 0.8652, 0.6982], ["O", 0.82, 0.1731, 0.643], ["O", 0.3374, 0.6841, 0.6443], ["Zr", 0.6277, 0.643, 0.9323], ["O", 0.9704, 0.6829, 0.6978], ["O", 0.6323, 0.162, 0.8654], ["N", 0.6903, 0.3301, 0.956], ["O", 0.7462, 0.3729, 0.752], ["O", 0.1625, 0.4678, 0.7043], ["Sr", 0.3298, 0.5187, 0.7425], ["O", 0.672, 0.3448, 0.6461], ["Zr", 0.3384, 0.0057, 0.6719], ["Zr", 0.8632, 0.3332, 0.9383], ["Sr", 0.9937, 0.1864, 0.8663], ["O", 0.4288, 0.897, 0.8992], ["O", 0.4992, 0.6922, 0.9071], ["Zr", 0.9773, 0.7505, 0.9338], ["Zr", 0.1789, 0.1018, 0.9297], ["O", 0.6489, 0.1734, 0.8016], ["O", 0.4978, 0.0033, 0.9616], ["O", 0.9261, 0.9611, 0.7545], ["O", 0.1236, 0.9268, 0.9116], ["O", 0.6659, 0.8389, 0.9593], ["N", 0.0096, 0.0187, 0.644], ["Sr", 0.299, 0.9921, 0.8753], ["Zr", 0.0077, 0.8552, 0.6641], ["N", 0.6956, 0.5877, 0.7932], ["Zr", 0.406, 0.6247, 0.865], ["Zr", 0.496, 0.8314, 0.6699], ["N", 0.4984, 0.0075, 0.6474], ["O", 0.8023, 0.6615, 0.9601]]}, "structure_after_r2scan": {"lattice_angstrom": [[9.567, 5.524, 0.0], [-9.567, 5.524, 0.0], [0.0, 0.0, 46.369]], "sites_fractional": [["Ga", 0.9992, 0.5021, 0.6035], ["Ga", 0.1692, 0.8368, 0.6039], ["Ga", 0.0047, 0.0062, 0.6041], ["Ga", 0.1679, 0.3362, 0.6064], ["Ga", 0.3352, 0.6692, 0.6037], ["Ga", 0.3318, 0.1676, 0.6054], ["Ga", 0.5018, 0.5049, 0.6065], ["Ga", 0.6631, 0.8292, 0.6044], ["Ga", 0.5002, 0.0022, 0.6065], ["Ga", 0.6667, 0.3356, 0.6047], ["Ga", 0.8316, 0.6698, 0.6063], ["Ga", 0.8335, 0.172, 0.6029], ["N", 0.1676, 0.6692, 0.591], ["N", 0.3352, 0.0037, 0.5911], ["N", 0.1705, 0.1722, 0.5907], ["N", 0.337, 0.5034, 0.5913], ["N", 0.5003, 0.8367, 0.5909], ["N", 0.4995, 0.336, 0.5923], ["N", 0.6663, 0.6661, 0.5907], ["N", 0.8318, 0.0012, 0.5913], ["N", 0.6645, 0.1691, 0.591], ["N", 0.8323, 0.5026, 0.5913], ["N", 0.0006, 0.8346, 0.5911], ["N", 0.0008, 0.3366, 0.5905], ["Ga", 0.167, 0.6672, 0.5489], ["Ga", 0.3341, 0.0009, 0.5493], ["Ga", 0.1676, 0.1678, 0.5491], ["Ga", 0.3342, 0.5001, 0.5494], ["Ga", 0.5002, 0.8343, 0.5491], ["Ga", 0.4997, 0.3339, 0.5497], ["Ga", 0.6665, 0.6661, 0.5491], ["Ga", 0.833, 0.9998, 0.5492], ["Ga", 0.6657, 0.1667, 0.5491], ["Ga", 0.8329, 0.5006, 0.5492], ["Ga", 0.9996, 0.8331, 0.5493], ["Ga", 0.0008, 0.3338, 0.5489], ["N", 0.0, 0.5, 0.5353], ["N", 0.1667, 0.8333, 0.5353], ["N", 0.0, 0.0, 0.5353], ["N", 0.1667, 0.3333, 0.5353], ["N", 0.3333, 0.6667, 0.5353], ["N", 0.3333, 0.1667, 0.5353], ["N", 0.5, 0.5, 0.5353], ["N", 0.6667, 0.8333, 0.5353], ["N", 0.5, 0.0, 0.5353], ["N", 0.6667, 0.3333, 0.5353], ["N", 0.8333, 0.6667, 0.5353], ["N", 0.8333, 0.1667, 0.5353], ["Ga", 0.0, 0.5, 0.4931], ["Ga", 0.1667, 0.8333, 0.4931], ["Ga", 0.0, 0.0, 0.4931], ["Ga", 0.1667, 0.3333, 0.4931], ["Ga", 0.3333, 0.6667, 0.4931], ["Ga", 0.3333, 0.1667, 0.4931], ["Ga", 0.5, 0.5, 0.4931], ["Ga", 0.6667, 0.8333, 0.4931], ["Ga", 0.5, 0.0, 0.4931], ["Ga", 0.6667, 0.3333, 0.4931], ["Ga", 0.8333, 0.6667, 0.4931], ["Ga", 0.8333, 0.1667, 0.4931], ["N", 0.1667, 0.6667, 0.4793], ["N", 0.3333, 1.0, 0.4793], ["N", 0.1667, 0.1667, 0.4793], ["N", 0.3333, 0.5, 0.4793], ["N", 0.5, 0.8333, 0.4793], ["N", 0.5, 0.3333, 0.4793], ["N", 0.6667, 0.6667, 0.4793], ["N", 0.8333, 1.0, 0.4793], ["N", 0.6667, 0.1667, 0.4793], ["N", 0.8333, 0.5, 0.4793], ["N", 0.0, 0.8333, 0.4793], ["N", 1.0, 0.3333, 0.4793], ["Ga", 0.1667, 0.6667, 0.4371], ["Ga", 0.3333, 1.0, 0.4371], ["Ga", 0.1667, 0.1667, 0.4371], ["Ga", 0.3333, 0.5, 0.4371], ["Ga", 0.5, 0.8333, 0.4371], ["Ga", 0.5, 0.3333, 0.4371], ["Ga", 0.6667, 0.6667, 0.4371], ["Ga", 0.8333, 1.0, 0.4371], ["Ga", 0.6667, 0.1667, 0.4371], ["Ga", 0.8333, 0.5, 0.4371], ["Ga", 0.0, 0.8333, 0.4371], ["Ga", 1.0, 0.3333, 0.4371], ["N", 0.0, 0.5, 0.4233], ["N", 0.1667, 0.8333, 0.4233], ["N", 0.0, 0.0, 0.4233], ["N", 0.1667, 0.3333, 0.4233], ["N", 0.3333, 0.6667, 0.4233], ["N", 0.3333, 0.1667, 0.4233], ["N", 0.5, 0.5, 0.4233], ["N", 0.6667, 0.8333, 0.4233], ["N", 0.5, 0.0, 0.4233], ["N", 0.6667, 0.3333, 0.4233], ["N", 0.8333, 0.6667, 0.4233], ["N", 0.8333, 0.1667, 0.4233], ["Ga", 0.0, 0.5, 0.3811], ["Ga", 0.1667, 0.8333, 0.3811], ["Ga", 0.0, 0.0, 0.3811], ["Ga", 0.1667, 0.3333, 0.3811], ["Ga", 0.3333, 0.6667, 0.3811], ["Ga", 0.3333, 0.1667, 0.3811], ["Ga", 0.5, 0.5, 0.3811], ["Ga", 0.6667, 0.8333, 0.3811], ["Ga", 0.5, 0.0, 0.3811], ["Ga", 0.6667, 0.3333, 0.3811], ["Ga", 0.8333, 0.6667, 0.3811], ["Ga", 0.8333, 0.1667, 0.3811], ["N", 0.1667, 0.6667, 0.3672], ["N", 0.3333, 1.0, 0.3672], ["N", 0.1667, 0.1667, 0.3672], ["N", 0.3333, 0.5, 0.3672], ["N", 0.5, 0.8333, 0.3672], ["N", 0.5, 0.3333, 0.3672], ["N", 0.6667, 0.6667, 0.3672], ["N", 0.8333, 1.0, 0.3672], ["N", 0.6667, 0.1667, 0.3672], ["N", 0.8333, 0.5, 0.3672], ["N", 0.0, 0.8333, 0.3672], ["N", 1.0, 0.3333, 0.3672], ["H", 0.3333, 1.0, 0.3453], ["H", 0.1667, 0.1667, 0.3453], ["H", 0.3333, 0.5, 0.3453], ["H", 0.5, 0.8333, 0.3453], ["H", 0.6667, 0.6667, 0.3453], ["H", 0.6667, 0.1667, 0.3453], ["H", 0.8333, 0.5, 0.3453], ["H", 0.0, 0.8333, 0.3453], ["H", 1.0, 0.3333, 0.3453], ["Ga", 0.0073, 0.5018, 0.0003], ["Ga", 0.1612, 0.8262, 0.0004], ["Ga", 0.0001, 0.9938, 0.0009], ["Ga", 0.1648, 0.3313, 0.0088], ["Ga", 0.3359, 0.6709, 0.9985], ["Ga", 0.3338, 0.1651, 0.0013], ["Ga", 0.4988, 0.4956, 0.9982], ["Ga", 0.6644, 0.8298, 0.0001], ["Ga", 0.4997, 0.0011, 0.0002], ["Ga", 0.6737, 0.3319, 0.9974], ["Ga", 0.8289, 0.663, 0.0001], ["Ga", 0.8328, 0.1642, 0.9989], ["N", 0.1708, 0.665, 0.0145], ["N", 0.3288, 0.9959, 0.0136], ["N", 0.1654, 0.1636, 0.0147], ["N", 0.3333, 0.5004, 0.0133], ["N", 0.501, 0.8337, 0.014], ["N", 0.5039, 0.3312, 0.0134], ["N", 0.662, 0.663, 0.014], ["N", 0.8337, 0.9978, 0.0131], ["N", 0.6692, 0.1658, 0.0137], ["N", 0.838, 0.4997, 0.0131], ["N", 0.996, 0.8287, 0.0149], ["N", 0.9968, 0.3293, 0.015], ["Ga", 0.1676, 0.6666, 0.056], ["Ga", 0.3327, 0.9988, 0.0558], ["Ga", 0.1665, 0.1642, 0.0572], ["Ga", 0.3363, 0.5031, 0.0563], ["Ga", 0.5003, 0.8337, 0.0557], ["Ga", 0.5018, 0.3337, 0.0553], ["Ga", 0.6663, 0.6665, 0.0557], ["Ga", 0.8328, 0.9997, 0.0555], ["Ga", 0.6669, 0.167, 0.0555], ["Ga", 0.8334, 0.4998, 0.0553], ["Ga", 0.9991, 0.832, 0.0563], ["Ga", 0.997, 0.3327, 0.0571], ["N", 0.0, 0.5, 0.0698], ["N", 0.1667, 0.8333, 0.0698], ["N", 0.0, 0.0, 0.0698], ["N", 0.1667, 0.3333, 0.0698], ["N", 0.3333, 0.6667, 0.0698], ["N", 0.3333, 0.1667, 0.0698], ["N", 0.5, 0.5, 0.0698], ["N", 0.6667, 0.8333, 0.0698], ["N", 0.5, 0.0, 0.0698], ["N", 0.6667, 0.3333, 0.0698], ["N", 0.8333, 0.6667, 0.0698], ["N", 0.8333, 0.1667, 0.0698], ["Ga", 0.0, 0.5, 0.112], ["Ga", 0.1667, 0.8333, 0.112], ["Ga", 0.0, 0.0, 0.112], ["Ga", 0.1667, 0.3333, 0.112], ["Ga", 0.3333, 0.6667, 0.112], ["Ga", 0.3333, 0.1667, 0.112], ["Ga", 0.5, 0.5, 0.112], ["Ga", 0.6667, 0.8333, 0.112], ["Ga", 0.5, 0.0, 0.112], ["Ga", 0.6667, 0.3333, 0.112], ["Ga", 0.8333, 0.6667, 0.112], ["Ga", 0.8333, 0.1667, 0.112], ["N", 0.1667, 0.6667, 0.1258], ["N", 0.3333, 1.0, 0.1258], ["N", 0.1667, 0.1667, 0.1258], ["N", 0.3333, 0.5, 0.1258], ["N", 0.5, 0.8333, 0.1258], ["N", 0.5, 0.3333, 0.1258], ["N", 0.6667, 0.6667, 0.1258], ["N", 0.8333, 1.0, 0.1258], ["N", 0.6667, 0.1667, 0.1258], ["N", 0.8333, 0.5, 0.1258], ["N", 0.0, 0.8333, 0.1258], ["N", 1.0, 0.3333, 0.1258], ["Ga", 0.1667, 0.6667, 0.168], ["Ga", 0.3333, 1.0, 0.168], ["Ga", 0.1667, 0.1667, 0.168], ["Ga", 0.3333, 0.5, 0.168], ["Ga", 0.5, 0.8333, 0.168], ["Ga", 0.5, 0.3333, 0.168], ["Ga", 0.6667, 0.6667, 0.168], ["Ga", 0.8333, 1.0, 0.168], ["Ga", 0.6667, 0.1667, 0.168], ["Ga", 0.8333, 0.5, 0.168], ["Ga", 0.0, 0.8333, 0.168], ["Ga", 1.0, 0.3333, 0.168], ["N", 0.0, 0.5, 0.1818], ["N", 0.1667, 0.8333, 0.1818], ["N", 0.0, 0.0, 0.1818], ["N", 0.1667, 0.3333, 0.1818], ["N", 0.3333, 0.6667, 0.1818], ["N", 0.3333, 0.1667, 0.1818], ["N", 0.5, 0.5, 0.1818], ["N", 0.6667, 0.8333, 0.1818], ["N", 0.5, 0.0, 0.1818], ["N", 0.6667, 0.3333, 0.1818], ["N", 0.8333, 0.6667, 0.1818], ["N", 0.8333, 0.1667, 0.1818], ["Ga", 0.0, 0.5, 0.224], ["Ga", 0.1667, 0.8333, 0.224], ["Ga", 0.0, 0.0, 0.224], ["Ga", 0.1667, 0.3333, 0.224], ["Ga", 0.3333, 0.6667, 0.224], ["Ga", 0.3333, 0.1667, 0.224], ["Ga", 0.5, 0.5, 0.224], ["Ga", 0.6667, 0.8333, 0.224], ["Ga", 0.5, 0.0, 0.224], ["Ga", 0.6667, 0.3333, 0.224], ["Ga", 0.8333, 0.6667, 0.224], ["Ga", 0.8333, 0.1667, 0.224], ["N", 0.1667, 0.6667, 0.2379], ["N", 0.3333, 1.0, 0.2379], ["N", 0.1667, 0.1667, 0.2379], ["N", 0.3333, 0.5, 0.2379], ["N", 0.5, 0.8333, 0.2379], ["N", 0.5, 0.3333, 0.2379], ["N", 0.6667, 0.6667, 0.2379], ["N", 0.8333, 1.0, 0.2379], ["N", 0.6667, 0.1667, 0.2379], ["N", 0.8333, 0.5, 0.2379], ["N", 0.0, 0.8333, 0.2379], ["N", 1.0, 0.3333, 0.2379], ["H", 0.3333, 1.0, 0.2598], ["H", 0.1667, 0.1667, 0.2598], ["H", 0.3333, 0.5, 0.2598], ["H", 0.5, 0.8333, 0.2598], ["H", 0.6667, 0.6667, 0.2598], ["H", 0.6667, 0.1667, 0.2598], ["H", 0.8333, 0.5, 0.2598], ["H", 0.0, 0.8333, 0.2598], ["H", 1.0, 0.3333, 0.2598], ["O", 0.2756, 0.1564, 0.7865], ["O", 0.3141, 0.4106, 0.8859], ["O", 0.8338, 0.3478, 0.6924], ["Zr", 0.6811, 0.174, 0.6732], ["Sr", 0.679, 0.8197, 0.8063], ["Zr", 0.5155, 0.3256, 0.9396], ["N", 0.4906, 0.2777, 0.8329], ["N", 0.8562, 0.8764, 0.6926], ["Zr", 0.8484, 0.5132, 0.6705], ["O", 0.1789, 0.8596, 0.6442], ["N", 0.5726, 0.8954, 0.7552], ["N", 0.1901, 0.5369, 0.8514], ["Zr", 0.9481, 0.8104, 0.7299], ["Sr", 0.7972, 0.7183, 0.8658], ["N", 0.9258, 0.824, 0.8175], ["N", 0.9185, 0.3323, 0.8374], ["O", 0.504, 0.1702, 0.6924], ["Zr", 0.9002, 0.6448, 0.8033], ["O", 0.7206, 0.6975, 0.7297], ["N", 0.6101, 0.4767, 0.9064], ["O", 0.0757, 0.3734, 0.7692], ["O", 0.4732, 0.3902, 0.7584], ["O", 0.1559, 0.9644, 0.7], ["N", 0.8317, 0.134, 0.7454], ["Zr", 0.7175, 0.2944, 0.8356], ["O", 0.3159, 0.4673, 0.8021], ["O", 0.6949, 0.9875, 0.9116], ["Sr", 0.2385, 0.4741, 0.9303], ["Sr", 0.9977, 0.4913, 0.7368], ["Zr", 0.3486, 0.2018, 0.7412], ["O", 0.5207, 0.507, 0.6471], ["O", 0.3438, 0.1701, 0.6464], ["O", 0.0009, 0.5155, 0.6439], ["Zr", 0.4942, 0.8598, 0.936], ["N", 0.4872, 0.4831, 0.9579], ["O", 0.8549, 0.17, 0.9589], ["Zr", 0.5957, 0.9499, 0.8706], ["Zr", 0.1028, 0.4156, 0.8123], ["Zr", 0.1659, 0.5071, 0.6641], ["N", 0.6834, 0.0052, 0.6919], ["O", 0.0322, 0.4683, 0.962], ["O", 0.1079, 0.7727, 0.9637], ["Zr", 0.0103, 0.1658, 0.765], ["Zr", 0.6962, 0.5203, 0.7507], ["Sr", 0.1357, 0.2031, 0.686], ["N", 0.2596, 0.9382, 0.8201], ["N", 0.4331, 0.0701, 0.7554], ["N", 0.9152, 0.6574, 0.7582], ["O", 0.3212, 0.1774, 0.9619], ["O", 0.9328, 0.565, 0.9126], ["N", 0.1693, 0.3556, 0.6456], ["O", 0.3701, 0.1999, 0.906], ["O", 0.3727, 0.3141, 0.7033], ["Zr", 0.4941, 0.3395, 0.6699], ["Zr", 0.8215, 0.9916, 0.6596], ["O", 0.0349, 0.1422, 0.9163], ["O", 0.1317, 0.0682, 0.8577], ["Zr", 0.8496, 0.003, 0.9362], ["N", 0.6549, 0.8161, 0.6455], ["N", 0.4472, 0.7986, 0.842], ["O", 0.0337, 0.1646, 0.8089], ["O", 0.9718, 0.3583, 0.8999], ["Zr", 0.4794, 0.4331, 0.8076], ["Zr", 0.2375, 0.7403, 0.8297], ["O", 0.6667, 0.4898, 0.6938], ["Zr", 0.4148, 0.1046, 0.8018], ["Zr", 0.9988, 0.5085, 0.8687], ["Zr", 0.3853, 0.8631, 0.7415], ["Zr", 0.67, 0.673, 0.68], ["O", 0.8301, 0.8114, 0.9158], ["O", 0.0722, 0.5919, 0.8052], ["O", 0.1663, 0.2013, 0.7385], ["O", 0.2505, 0.6819, 0.7538], ["Zr", 0.7365, 0.9294, 0.7292], ["Zr", 0.1043, 0.014, 0.8185], ["Zr", 0.4645, 0.3719, 0.8742], ["O", 0.8265, 0.5124, 0.8459], ["O", 0.354, 0.6851, 0.9591], ["O", 0.0103, 0.989, 0.9611], ["Zr", 0.6636, 0.1513, 0.758], ["N", 0.5312, 0.5501, 0.8465], ["N", 0.833, 0.6725, 0.6472], ["O", 0.7518, 0.9305, 0.8541], ["O", 0.5104, 0.6898, 0.6974], ["O", 0.1137, 0.7261, 0.8625], ["O", 0.3593, 0.8572, 0.6974], ["O", 0.817, 0.1656, 0.643], ["O", 0.3341, 0.6772, 0.6441], ["Zr", 0.6295, 0.6422, 0.9315], ["O", 0.9666, 0.6757, 0.6974], ["O", 0.6296, 0.1435, 0.8644], ["N", 0.6899, 0.3321, 0.9566], ["O", 0.7269, 0.3511, 0.7498], ["O", 0.1559, 0.4493, 0.704], ["Sr", 0.3199, 0.5047, 0.7431], ["O", 0.6704, 0.3395, 0.6458], ["Zr", 0.3353, 0.9998, 0.672], ["Zr", 0.8747, 0.3701, 0.9361], ["Sr", 0.9731, 0.1635, 0.8656], ["O", 0.4246, 0.8915, 0.8998], ["O", 0.4972, 0.6871, 0.9057], ["Zr", 0.9726, 0.7407, 0.934], ["Zr", 0.1772, 0.0938, 0.9291], ["O", 0.6382, 0.162, 0.8008], ["O", 0.4948, 0.999, 0.9614], ["O", 0.9178, 0.947, 0.7547], ["O", 0.1235, 0.9148, 0.9129], ["O", 0.6658, 0.8376, 0.9594], ["N", 0.0077, 0.0137, 0.6443], ["Sr", 0.294, 0.9836, 0.8755], ["Zr", 0.0059, 0.8503, 0.6646], ["N", 0.6846, 0.5597, 0.7936], ["Zr", 0.3976, 0.608, 0.8637], ["Zr", 0.4931, 0.8256, 0.6696], ["N", 0.4966, 0.0012, 0.6474], ["O", 0.8019, 0.6613, 0.9609]]}, "definitions": "The barrier for holes is the channel's valence edge less the insulator's, and that for electrons is the insulator's conduction edge less the channel's. By our own rule, the glass's valence edge passes over one filled level for every 20 anions, which in oxides usually puts it 0.2 to 0.7 eV under the highest, and with nitrogen can put it further. Its conduction edge passes over up to as many empty levels that are spread over fewer than ten atoms.", "run_times": ["r²SCAN and HSE06 on the channel's crystal (4 atoms): 11 s on 16 vCPUs (Intel Xeon).", "melt, quench and vibrations of the glass with PET-MAD, 6 runs (103 atoms): 881 to 2,133 s each on 4 vCPUs (AMD EPYC, Intel Xeon).", "r²SCAN relaxation of the glass in the DFT code, 6 runs (103 atoms): 178 to 1,825 s each on 16 vCPUs (AMD EPYC).", "levels of the glass in the DFT code, once with HSE06 and twice with dielectric-dependent PBE0, 6 runs (103 atoms): 225 to 472 s each on 16 vCPUs (AMD EPYC, Intel Xeon).", "melt and quench of the insulator on the channel with PET-MAD, 10 runs (284 atoms): 1,249 to 4,501 s each on 16 vCPUs (AMD EPYC).", "r²SCAN relaxation of the stack in the DFT code, 10 runs (374 atoms): 366 to 1,311 s each on 16 vCPUs (AMD EPYC, Intel Xeon)."]}